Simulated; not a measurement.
{"formula": "C6H6N2O2", "space_group": "P2_1/c", "property": "band gap under pressure", "method": {"name": "r²SCAN+rVV10, from cells of slightly less and more volume with the shape and atoms relaxed, at 0 K", "program": "dft", "known_error": "In our tests of r²SCAN on nine mostly stiff crystals without moments, the gap's dE/d ln V was on average 1.0 eV from the measured one and its dE/dP 7 meV per GPa, though a soft crystal's error per GPa can be many times that."}, "notes": ["Its molecules, chains or layers are only weakly bound to one another, so the modulus, and any slope per GPa, is rough."], "caution": "Some of these results are doubtful; see the notes after them.", "structure": {"cell": {"a": 5.124, "b": 5.291, "c": 10.949, "beta": 106}, "sites": [["C", "4e", 0.0074, 0.0198, 0.1327], ["C", "4e", 0.1902, 0.1327, 0.9475], ["C", "4e", 0.1919, 0.1526, 0.0856], ["H", "4e", 0.0108, 0.0377, 0.2317], ["H", "4e", 0.3988, 0.1811, 0.7508], ["H", "4e", 0.4964, 0.0941, 0.6124], ["O", "4e", 0.3692, 0.2476, 0.4133], ["N", "4e", 0.38, 0.1976, 0.6555]], "relaxed_in": "r²SCAN+rVV10", "starting_structure": "a measured one from the Crystallography Open Database"}, "values": {"gap_slope_with_pressure_meV_per_GPa": -41.5, "gap_slope_with_log_volume_eV": 0.91, "least_direct_gap_slope_with_log_volume_eV": 0.93, "hydrostatic_bulk_modulus_GPa": 22.0}, "ground_state": {"method": "r²SCAN+rVV10", "program": "dft", "energy_above_hull_meV_per_atom": 198, "band_gap_eV": 1.39, "magnetic_order": "none"}, "notes_on_the_results": {"notes": ["With 2% less and more volume (steps of 0.02 in ln V), and the shape and atoms relaxed, the pressure changes by +0.47 and −0.41 GPa, which is a bulk modulus of 22.0 GPa. Each 1% of volume changes a by 0.39%, b by 0.28% and c by 0.20%, and the angles too.", "The r²SCAN+rVV10 gap changes by −18 meV when squeezed and by +19 meV when stretched, so dE/d ln V is 0.91 eV and dE/dP is −41.5 meV per GPa.", "The least direct gap changes by −18 meV when squeezed and by +19 meV when stretched, so its dE/d ln V is 0.93 eV and its dE/dP is −42.0 meV per GPa.", "A slope of under 1 eV in the volume is within the method's error, so even its sign is unsure.", "The remaining notes are on the crystal's structure and ground state.", "Another structure of this formula, a measured one (COD 2006588) in space group P2_1/c too, made of separate C₆H₆O₂N₂ molecules whose atoms are bonded differently, lies 41 meV per atom below the crystal.", "In our tests on crystals of molecules, so narrow a gap in r²SCAN+rVV10 was typically 25 to 40% narrower than HSE06's, which may itself be too narrow."]}, "run_times": {"this_property": ["r²SCAN+rVV10 relaxation in a fixed cell, 9 runs (32 atoms, 144 k-points): from 13 s (2 steps) to 52 s (6 steps) on 16 vCPUs (Intel Xeon), summing to 4.2 min.", "r²SCAN+rVV10 single point with band energies, 3 runs (32 atoms, bands at 62 k-points): from 10 s (36 k-points) to 13 s (40 k-points) on 16 vCPUs (Intel Xeon), summing to 35 s.", "Together these used 76 vCPU-minutes."]}}